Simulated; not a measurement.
{"formula": "Na4Cr3NpS8", "space_group": "R-3m", "property": "refractive index and optical absorption", "method": {"name": "r²SCAN by independent particles, moved to HSE06's gap, without excitons, local fields, phonons or spin–orbit coupling", "program": "dft", "known_error": "We have no test on magnets, and in our tests on 54 other crystals with direct gaps over 1.2 eV, it missed the refractive index measured below the gap by 3% on average."}, "notes": ["Spin–orbit coupling, which is left out, splits a partly filled f shell, and may change the gap and this spectrum markedly.", "HSE06 can open a false gap in a magnetic chalcogenide, pnictide or intermetallic compound of V, Cr, Fe, Co or Ni that is really a metal, or make a real gap far too wide: in one of our tests three times the measured one.", "The onsets share the error of HSE06's gap. We have no test on such magnets, and in our tests on four magnetic dioxides of actinides HSE06 missed the measured gap by 0.3 eV on average.", "The remaining notes are on the crystal's structure and ground state.", "A partly filled 5f shell has several states in r²SCAN, and a calculation can end in one that is up to 0.1 eV per atom above the lowest, with another gap and another ranking of the magnetic orders.", "The ground state's moments on neptunium are the spins alone, without the orbital moments that spin–orbit coupling brings. The real moments on neptunium, and their order, may be quite different, or they may vanish.", "r²SCAN puts the filled 5f levels of neptunium too high and the empty ones too low, so the real gap may be much wider than r²SCAN's.", "r²SCAN can choose the wrong magnetic order, or give one to a crystal that really has none."], "caution": "Some of these results are doubtful; see the notes after them.", "structure": {"cell": {"a": 7.374, "c": 19.755}, "sites": [["Na", "3a", 0, 0, 0], ["Na", "9e", 0.5, 0, 0], ["Cr", "9d", 0.5, 0, 0.5], ["Np", "3b", 0, 0, 0.5], ["S", "6c", 0, 0, 0.2311], ["S", "18h", 0.1546, 0.8454, 0.0945]], "relaxed_in": "r²SCAN", "starting_structure": "a calculated one from the Alexandria database"}, "values": {"refractive_index_at_long_wavelengths": 2.74, "electronic_permittivity": 7.59, "refractive_index_at_589_nm": 1.9, "refractive_index_at_589_nm_by_polarisation": {"across c": 1.57, "along c": 2.54}, "birefringence_at_long_wavelengths": 0.595, "birefringence_at_589_nm": 0.966, "abbe_number": null, "onset_of_direct_absorption_at_1_per_μm_eV": 1.26, "onset_above_band_gap_eV": 0.12, "onset_of_direct_absorption_at_10_per_μm_eV": 1.35, "direct_absorption_at_589_nm_per_μm": 35, "efficiency_of_an_ideal_solar_cell_0.5_μm_thick_by_direct_absorption_percent": 28.7}, "ground_state": {"method": "r²SCAN", "program": "dft", "energy_above_hull_meV_per_atom": 55, "magnetic_order": "antiferromagnetic", "kind_of_order_is_decided_in_this_method": false}, "notes_on_the_results": {"notes": ["Every transition is moved up by 0.79 eV, which makes the least direct gap 1.14 eV, as in HSE06. That is also its band gap. The calculated cell, of 32 atoms, is nearly 8 copies of a smaller one, whose bands it folds together, so the least direct gap here may be an indirect gap of that smaller cell.", "The transition across r²SCAN's least direct gap is forbidden or nearly so: its Kane energy 2|p|²/m is under 0.01 eV. The first transition at that point whose mean Kane energy is 1 eV or more lies 2.82 eV higher.", "Some polarisation reaches 1 per μm at 1.23 eV, and at 1.93 eV all of them do, a spread of 0.70 eV. By axis, it is first reached at 1.23 eV across c and 1.93 eV along c.", "Up to 8 eV, the mean ε₂, smoothed by 0.1 eV, has peaks of 5.8 at 1.7 eV, 5.3 at 2.0 eV, 6.5 at 4.3 eV and 7.4 at 5.3 eV.", "Light of 589 nm lies above the direct gap, so the index there is the real part of a complex one, which we haven't tested and which can change fast with the wavelength. The mean index doesn't rise from 656 nm to 486, where it is 2.78 and 2.44, so it has no Abbe number.", "The mean indices, the absorption, its onsets and the efficiency are from n and k averaged over the three principal polarisations, whose permittivities are the eigenvalues of the complex tensor. The electronic permittivity is the mean of those eigenvalues in the static limit, and so needn't be the mean index squared. At 589 nm the three polarisations have indices of 1.57, 1.57 and 2.54, and coefficients 4πk/λ of 50, 50 and 5.5 per μm. Where the polarisations differ much, a real film or powder can be far from their mean, depending on its grains' size and orientation. Strong transitions at lower photon energies push at least one polarisation's ε₁ near or below zero there. Local fields and those transitions' lifetimes would move and weaken that resonance, so the values at this wavelength are only rough.", "Sunlight (AM1.5G) offers 43.1 mA/cm² above the band gap of 1.14 eV, of which a film 500 nm thick on a mirror, with no reflection at its front, absorbs 37.2. With only the radiative loss of a perfect absorber with that gap, a film's efficiency would be 28.7%. That is as uncertain as the absorption near the edge.", "The shift exceeds the gap that it corrects, so the strength of the absorption near the edge is uncertain. Where that absorption is strong, the index is uncertain too, even at long wavelengths. In a magnet one shift for all transitions is crude, and those within an ion's own shell, which colour many such crystals, are missing. With Np, spin–orbit coupling could lower the edge by anything from almost nothing to about 1.2 eV, and no value from this spectrum is corrected for that. If p, d or f levels of Np form a band edge, spin–orbit coupling mixes them, which can brighten a weak or forbidden transition, though not one that parity forbids, and can shrink the spread between polarisations. r²SCAN misplaces the f levels of Np, so the transitions from or to them are unreliable.", "The remaining notes are on the crystal's structure and ground state.", "The magnetic order is undecided, since the lowest states are too close to rank with confidence.", "The gap depends on the order: in r²SCAN and on the same k-points, another state, with a net moment of 13.0 μB per formula unit, has no gap.", "The ground state's band edges weren't searched for again with spin–orbit coupling, so its gap with that may be too wide.", "A run with spin–orbit coupling can settle in several states, so it was started both afresh and from the saved density of a run without the coupling. The start from the density gives the values with the coupling, since it ended 140 meV per Np atom below the fresh start, which had a gap of 0.23 eV. These starts can't rule out a still lower state. Each run that read the density was on the DFT code, and its time includes a repeat of the run that saved it."]}, "run_times": {"this_property": ["HSE06 single point with band energies, 2 runs (32 atoms, 16 k-points, bands at 3 k-points, spin-polarised): 5.2 to 5.8 min each on 32 vCPUs (Intel Xeon).", "PBEsol+U single point, 2 runs (32 atoms, 4 k-points, spin-polarised): 10 to 22 s each on 4 vCPUs (AMD EPYC).", "PBEsol+U search for the lowest filling of the orbitals (32 atoms, 4 k-points, spin-polarised, light settings): 37 s on 4 vCPUs (AMD EPYC).", "r²SCAN single point with independent-particle optics, 2 runs (32 atoms, 392 k-points, spin-polarised): 3.5 min (1 k-point for the optics, 93 empty bands) and 2.0 h (174 empty bands, k·p interpolation between the k-points) on 16 vCPUs (Intel Xeon).", "Together these used 39 vCPU-hours."]}}